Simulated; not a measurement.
{"formula": "HfTi4N4", "space_group": "I4/m", "property": "surface energy and work function", "of": {"face": "(0 0 1)", "termination": "HfTi4N4, with HfTi4N4 at 2.11 Å beneath it as cut"}, "method": {"name": "r²SCAN on a slab", "program": "dft", "known_error": "In our r²SCAN tests, work functions were 0.2 eV too low on average and up to 0.7 (37 faces of 16 crystals), and five elements' mean surface energies within 21% of measurement; compounds' are untested."}, "notes": ["The surface stress is rough: in our test on one face of a metal, it went from 0.8 to 1.9 N/m with the mesh and the thickness.", "The cut breaks 25.7 Ti–Ti (2.95 to 3.01 Å), 17.1 Hf–Ti (3.10 Å) and 17.1 Ti–N (2.11 Å) bonds per nm², for the two new faces together.", "The slab is bare and stoichiometric. A learned potential (PET-OMat) chose its cut and starting positions, from which r²SCAN relaxed it. A reconstruction may have been missed, and no other thickness was tried.", "The values leave out spin–orbit coupling."], "structure": {"cell": {"a": 6.834, "c": 4.221}, "sites": [["Hf", "2a", 0, 0, 0], ["Ti", "8h", 0.1849, 0.3932, 0], ["N", "8h", 0.1027, 0.695, 0]], "relaxed_in": "r²SCAN", "starting_structure": "a calculated one from the Alexandria database", "slab": {"atoms": 45, "thickness_A": 10.6, "surface_cell": {"a": 6.83, "b": 6.83, "gamma": 90.0}}}, "values": {"surface_energy_J_per_m2": 1.59, "work_function_eV": 2.8, "tensile_surface_stress_averaged_over_directions_N_per_m": 4.7, "outer_atoms_move_out_from_slab_middle_A": {"N": 0.1, "Ti": -0.11, "Hf": 0.0}}, "ground_state": {"method": "r²SCAN", "program": "dft", "energy_above_hull_meV_per_atom": 47, "magnetic_order": "none"}, "run_times": {"this_property": ["The learned potential PET-OMat, first guess at the structure, which DFT may not use (9 atoms): 8 s on 4 vCPUs (Intel Xeon).", "The learned potential PET-OMat, screening and relaxations of candidate slabs, 3 runs (at most 112 atoms): from 33 s (1 face) to 1.9 min (14 faces) on 16 vCPUs, summing to 3.0 min.", "r²SCAN relaxation in a fixed cell (45 atoms, 36 k-points, cell with vacuum, 6 steps): 2.6 min on 4 vCPUs (Intel Xeon 6975P-C).", "r²SCAN single point, 2 runs: 1.8 min (45 atoms, 64 k-points, cell with vacuum) and 2.3 min (9 atoms, 1,984 k-points) on 4 vCPUs.", "r²SCAN relaxation in a fixed cell, 2 runs (27 atoms, cell with vacuum): 36 s (49 k-points, 6 steps) and 49 s (81 k-points, 5 steps) on 16 vCPUs (AMD EPYC).", "r²SCAN single point, 4 runs: from 31 s (9 atoms, 2,299 k-points) to 48 s (27 atoms, 121 k-points, cell with vacuum) on 16 vCPUs (AMD EPYC), summing to 2.7 min.", "Together these used 2.4 vCPU-hours.", "These runs were for 3 cuts of its faces together."]}}